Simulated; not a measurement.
{"formula": "Cd4TeSe3", "space_group": "Pmm2", "property": "surface energy and band edges", "of": {"face": "(0 1 0)", "terminations": ["CdSe, with CdSe at 2.11 Å and CdTe at 4.39 Å beneath it as cut", "CdSe, with CdTe at 2.29 Å beneath it as cut"]}, "method": {"name": "r²SCAN+rVV10 on a slab, with HSE06 for the band edges that are marked so", "program": "dft", "known_error": "In our tests on ten faces, ionisation energies were on average 0.4 eV off in HSE06 and 0.8 in r²SCAN, and up to 1.1 and 1.7 too low (MgO), and seven faces' affinities 0.3 and 0.4 eV off on average, and up to 0.9 and 1.2; the surface energy is untested."}, "notes": ["The cut breaks 7.4 Cd–Se (2.64 to 2.66 Å) bonds per nm², for the two new faces together.", "The slab's two sides differ, so its energy and stress are their means, and any pair of numbers is in the order of the terminations.", "The slab is bare and stoichiometric. A learned potential (PET-OMat) chose its cut and starting positions, from which r²SCAN+rVV10 relaxed it, with its middle held. A reconstruction may have been missed.", "The remaining notes are on the crystal's structure and ground state.", "Without spin–orbit coupling, a narrow gap in r²SCAN+rVV10 of a compound of Sb, Te, Hg or Tl can be too wide as well as too narrow.", "With spin–orbit coupling a gap in r²SCAN+rVV10 is usually too narrow, so it needn't be nearer the real one than the gap without."], "structure": {"cell": {"a": 4.391, "b": 8.786, "c": 6.187}, "sites": [["Cd", "1a", 0, 0, 0], ["Cd", "1b", 0, 0.5, 0.038], ["Cd", "2h", 0.5, 0.2616, 0.5377], ["Te", "1c", 0.5, 0, 0.2792], ["Se", "1d", 0.5, 0.5, 0.278], ["Se", "2g", 0, 0.2585, 0.7789]], "relaxed_in": "r²SCAN+rVV10", "starting_structure": "a calculated one from the Materials Project", "slab": {"atoms": 24, "thickness_A": 26.4, "surface_cell": {"a": 4.39, "b": 6.19, "gamma": 90.0}}}, "values": {"mean_surface_energy_J_per_m2": 0.46, "ionisation_energy_eV": [5.73, 5.61], "electron_affinity_eV": [4.89, 4.78], "ionisation_energy_hse06_eV": [5.97, 5.85], "electron_affinity_hse06_eV": [4.69, 4.56], "mean_tensile_surface_stress_averaged_over_directions_N_per_m": 0.2, "outer_atoms_move_out_from_slab_middle_A": [{"Cd": -0.58, "Se": 0.2}, {"Se": 0.16, "Cd": -0.5}]}, "ground_state": {"method": "r²SCAN+rVV10", "program": "dft", "energy_above_hull_meV_per_atom": 8, "magnetic_order": "none"}, "notes_on_the_results": {"notes": ["The values leave out spin–orbit coupling, which takes the crystal's gap from 0.83 to 0.71 eV, and can move both band edges.", "Another cut of this face gives 0.42 J/m², as the mean of its two sides."]}, "run_times": {"this_property": ["The learned potential PET-OMat, first guess at the structure, which DFT may not use (8 atoms): 12 s on 4 vCPUs (AMD EPYC).", "The learned potential PET-OMat, screening and relaxations of candidate slabs, 3 runs (at most 128 atoms): from 29 s (1 face) to 3.6 min (13 faces) on 16 vCPUs, summing to 5.3 min.", "r²SCAN+rVV10 single point, 11 runs (cell with vacuum): from 19 s (16 atoms, 35 k-points) to 2.1 min (24 atoms, 35 k-points) on 16 vCPUs, summing to 11 min.", "r²SCAN+rVV10 single point, 8 runs: from 16 s (8 atoms, 140 k-points) to 73 s (24 atoms, 20 k-points, cell with vacuum) on 4 vCPUs, summing to 4.8 min.", "r²SCAN+rVV10 relaxation in a fixed cell, 2 runs (cell with vacuum): 99 s (24 atoms, 12 k-points, 4 steps) and 2.6 min (16 atoms, 24 k-points, 5 steps) on 4 vCPUs (Intel Xeon).", "r²SCAN+rVV10 relaxation in a fixed cell, 6 runs (cell with vacuum): from 29 s (16 atoms, 24 k-points, 4 steps) to 84 s (64 atoms, 9 k-points, 5 steps) on 16 vCPUs (AMD EPYC), summing to 5.6 min.", "r²SCAN+rVV10 single point with band energies, 4 runs (cell with vacuum): from 54 s (24 atoms, 35 k-points, bands at 26 k-points) to 3.1 min (64 atoms, 16 k-points, bands at 16 k-points) on 16 vCPUs (AMD EPYC), summing to 6.8 min.", "r²SCAN+rVV10 single point with band energies, 2 runs (8 atoms, bands at 1 k-point): 11 s (90 k-points) and 15 s (108 k-points) on 4 vCPUs (AMD EPYC).", "HSE06 single point with band energies (8 atoms, 90 k-points, bands at 1 k-point): 48 s on 16 vCPUs (Intel Xeon).", "HSE06 single point, 3 runs (cell with vacuum): from 3.1 min (16 atoms, 12 k-points) to 7.6 min (24 atoms, 6 k-points) on 16 vCPUs (AMD EPYC), summing to 15 min.", "HSE06 single point (48 atoms, 4 k-points, cell with vacuum): 29 min on 32 vCPUs (AMD EPYC).", "Together these used 28 vCPU-hours.", "These runs were for 4 cuts of its faces together."]}}